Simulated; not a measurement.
{"formula": "Ag4In2Ga5", "space_group": "Immm", "property": "Bader charges", "method": {"name": "r²SCAN, with Bader's analysis of the density", "program": "our DFT code", "known_error": "In our tests on over 100 crystals, our DFT code's and VASP's mean charges of an element differed by 0.01 e in the median, and by about 0.3 e at most, in perchlorates, where our DFT code's match a calculation with all the electrons."}, "notes": ["A Bader charge is not an oxidation state: in a salt it's usually smaller, and in an alloy it also counts how the atoms share the space.", "Our own script averages the atoms' charges, and gives any maximum of the density on a bond between two like atoms of a non-metal or metalloid to those atoms.", "Electrons between the atoms, as in an electride, count as an atom's unless the density has a maximum there."], "structure": {"cell": {"a": 5.303, "b": 8.993, "c": 8.902}, "sites": [["Ag", "8l", 0, 0.304, 0.2739], ["In", "4i", 0, 0, 0.1748], ["Ga", "2b", 0, 0.5, 0.5], ["Ga", "8n", 0.2493, 0.3551, 0]], "relaxed_in": "r²SCAN", "starting_structure": "a calculated one from the Alexandria database"}, "values": {"mean_charges_e": {"Ag": -0.28, "In": 0.36, "Ga": 0.08}, "mean_basin_volumes_Å3": {"Ag": 19.6, "In": 22.3, "Ga": 17.9}}, "ground_state": {"method": "r²SCAN", "program": "our DFT code", "energy_above_hull_meV_per_atom": 92, "magnetic_order": "none"}, "run_times": {"this_property": ["Our DFT code, r²SCAN single point with Bader charges (11 atoms, 500 k-points): 19 s on 16 vCPUs (Intel Xeon)."]}}